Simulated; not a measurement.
{"formula": "BaNi", "space_group": "R-3m", "property": "plasma frequency and Fermi velocity", "method": {"name": "r²SCAN+rVV10", "program": "The DFT code and BoltzTraP2 26.3.1", "known_error": "In our tests on 28 metals, its plasma frequencies missed the measured ones by 13% in the median and were mostly too high, most of all in the magnets Fe and FeSn, at 1.7 and 2.6 times the measured."}, "notes": ["BoltzTraP2 interpolated the bands from 612 irreducible k-points. The sums over the Fermi surface are at 300 K, without spin–orbit coupling. The plasma frequency is Drude's, unscreened. All electrons are taken to have one mean free path λ, which isn't calculated. Correlations that make electrons heavier are left out.", "These are the figures of the magnetic order that is given, and can change much with that order."], "caution": "The crystal's structure or ground state is in some doubt; see the notes after the results.", "structure": {"cell": {"a": 4.182, "c": 25.292}, "sites": [["Ba", "6c", 0, 0, 0.0816], ["Ni", "6c", 0, 0, 0.3332]], "relaxed_in": "r²SCAN+rVV10", "starting_structure": "a calculated one from the Alexandria database"}, "values": {"plasma_frequency_eV": 2.2, "rms_fermi_velocity_1e5_m_per_s": 2.94, "resistivity_times_mean_free_path_1e-16_ohm_m2": 34.1, "lowest_plasma_frequency_eV": 1.67, "highest_plasma_frequency_eV": 2.42, "resistivity_times_mean_free_path_along_best_axis_1e-16_ohm_m2": 27.5, "resistivity_times_mean_free_path_along_worst_axis_1e-16_ohm_m2": 64.7}, "ground_state": {"method": "r²SCAN+rVV10", "program": "dft", "energy_above_hull_meV_per_atom": 39, "magnetic_order": "antiferromagnetic", "kind_of_order_is_decided_in_this_method": false}, "notes_on_the_results": {"notes": ["The plasma frequency is 2.42 eV in the ab plane and 1.67 along c, with a root mean square of 2.20. On their own k-mesh, these sums have 0.68 states per eV and atom at the Fermi level.", "The resistivity times λ is 27.5 × 10⁻¹⁶ Ω m² in the ab plane and 64.7 along c, with a harmonic mean of 34.1.", "The remaining notes are on the crystal's structure and ground state.", "The magnetic order is undecided, since the lowest states are too close to rank with confidence. DFT often gives a metal weak moments that the real one lacks, so this one's may not be real."]}, "run_times": {"this_property": ["r²SCAN+rVV10 single point with band energies, 7 runs (8 atoms, 1,024 k-points, spin-polarised): from 58 s (bands at 320 k-points) to 2.0 min (bands at 612 k-points) on 16 vCPUs (Intel Xeon), summing to 8.9 min.", "BoltzTraP2, band interpolation and Boltzmann transport, 4 runs (8 atoms, 12 bands): from 3 s (40 irreducible k-points) to 5 s (612 irreducible k-points) on 4 vCPUs (AMD EPYC), summing to 15 s.", "Together these used 2.4 vCPU-hours."]}}